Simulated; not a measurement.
{"formula": "SrY2Pt9", "space_group": "R-3m", "property": "relaxed structure and formation energy", "method": {"name": "r²SCAN", "program": "our DFT code", "known_error": "On alloys and other crystals with few anions or none in our tests, it missed measured formation enthalpies by 0.05 eV per atom and volumes by 1.5% on average. Its competing phases and elements may have used any of our builds. Put on one zero, their energies agreed within 0.13 meV per atom in nine of ten, but about one magnetic run in fifty ended in another state."}, "notes": ["A learned potential took the relaxation's first steps, and DFT finished it. No distortion of lower symmetry was looked for, except any that an order of spins or orbitals brings, so the crystal may be unstable against one.", "The values with spin–orbit coupling rest on a further run, with no atom moved. All the others leave it out. In our tests on six compounds, our DFT code and VASP differed by 0.01 eV per atom on average in the coupling's effect on the formation energy.", "The hull is built from a list of measured and predicted phases of these elements, in the same method. Most of those were relaxed by a learned potential and then loosely by DFT, which in a few left the potential's cell as it was.", "In our tests the cohesive energies of 22 transition metals missed by 0.4 eV per atom on average, and a compound carries its elements' errors in proportion.", "The states at the Fermi level are averaged over about 0.1 eV.", "A label such as Pt1 counts that element's sites, in the structure's order.", "The formation energy is relative to fcc Sr (ferromagnetic in r²SCAN, unlike the real metal; the moments lower that metal by about 8 meV per Sr atom), hcp Y (ferromagnetic in r²SCAN, unlike the real metal; the moments lower that metal by about 40 meV per Y atom) and fcc Pt.", "Our list of phases has no other structure of this formula, so none was compared."], "structure": {"cell": {"a": 5.426, "c": 26.317}, "sites": [["Sr", "3a", 0, 0, 0], ["Y", "6c", 0, 0, 0.14], ["Pt", "3b", 0, 0, 0.5], ["Pt", "6c", 0, 0, 0.3324], ["Pt", "18h", 0.1642, 0.8358, 0.2476]], "relaxed_in": "r²SCAN", "before_relaxation": {"source": "a calculated one from the Alexandria database", "space_group": "R-3m", "cell": {"a": 5.478, "c": 26.425}, "sites": [["Sr", "3a", 0, 0, 0], ["Y", "6c", 0, 0, 0.14], ["Pt", "3b", 0, 0, 0.5], ["Pt", "6c", 0, 0, 0.3324], ["Pt", "18h", 0.1642, 0.8358, 0.2476]]}}, "values": {"formation_energy_eV_per_atom": -0.932, "energy_above_hull_meV_per_atom": 33, "cohesive_energy_eV_per_atom": 6.03, "band_gap_eV": 0.0, "states_at_fermi_level_per_eV_per_atom": 0.72, "unenhanced_sommerfeld_coefficient_mJ_per_K2_per_mol_of_atoms": 1.7, "density_g_per_cm3": 15.01, "volume_Å3_per_atom": 18.64, "magnetic_order": "none", "formation_energy_with_spin_orbit_eV_per_atom": -0.908, "band_gap_with_spin_orbit_eV": 0.0, "states_at_fermi_level_with_spin_orbit_per_eV_per_atom": 0.66, "dimensions_of_bonding": 3, "is_polar": false, "nearest_neighbours_Å": {"Pt–Pt": 2.66, "Y–Pt": 3.07, "Sr–Pt": 3.13}, "neighbours": {"Sr": "18 Pt (6 at 3.13 and 12 at 3.53 Å) and 2 Y at 3.68 Å", "Y": "12 Pt (6 at 3.07, 3 at 3.21 and 3 at 3.23 Å), 3 Y at 3.43 Å and 1 Sr at 3.68 Å", "Pt1": "6 Pt at 2.66 Å and 6 Y at 3.21 Å [icosahedron]", "Pt2": "9 Pt (3 at 2.71, 3 at 2.78 and 3 at 3.13 Å) and 3 Sr at 3.13 Å", "Pt3": "7 Pt at 2.66 to 2.78 Å, 3 Y (2 at 3.07 and 1 at 3.23 Å) and 2 Sr at 3.53 Å [icosahedron]"}, "lowest_mixture_of_other_formulas": [{"formula": "YPt3", "space_group": "Pm-3m", "share_of_atoms": 0.667, "formation_energy_eV_per_atom": -1.057, "structure_is_from": "the Materials Project"}, {"formula": "SrPt3", "space_group": "R-3m", "share_of_atoms": 0.333, "formation_energy_eV_per_atom": -0.782, "structure_is_from": "OQMD"}], "energy_above_that_mixture_meV_per_atom": 33}, "notes_on_the_results": {"notes": ["No lower state came from starting with parallel or opposed spins."]}, "run_times": {"relaxation_and_ground_state": ["The learned potential PET-MAD, first guess at the structure, which DFT may not use (12 atoms): 11 s on 4 vCPUs (Intel Xeon).", "Our DFT code, r²SCAN single point, 13 runs (12 atoms): from 15 s (196 k-points, light settings) to 51 s (196 k-points, spin-polarised, light settings) on 4 vCPUs (Intel Xeon), summing to 7.1 min.", "Our DFT code, r²SCAN single point (12 atoms, 196 k-points, spin-polarised, light settings): 11 s on 16 vCPUs (AMD EPYC).", "Our DFT code, r²SCAN relaxation, 2 runs (12 atoms): 12 s (196 k-points, 5 steps) and 21 s (500 k-points, 4 steps) on 16 vCPUs (Intel Xeon).", "Our DFT code, r²SCAN single point with band energies (12 atoms, 242 k-points, bands at 98 k-points): 14 s on 16 vCPUs (Intel Xeon).", "Our DFT code, r²SCAN single point with density of states (12 atoms, 108 k-points, 864-point k-mesh for the density of states): 30 s on 16 vCPUs (Intel Xeon).", "Our DFT code, r²SCAN+SOC single point with density of states (12 atoms, 108 k-points, 864-point k-mesh for the density of states): 40 s on 16 vCPUs (Intel Xeon).", "Together these used 63 vCPU-minutes."]}}